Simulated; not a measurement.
{"formula": "CsLaMnS3", "space_group": "Cmcm", "property": "magnetic ordering temperature, exchange couplings and magnons", "method": {"name": "r²SCAN linear response, with a classical Monte Carlo", "program": "The DFT code and UppASD 6.0.2", "known_error": "On insulators it came within a fifth of the measured ordering temperature for 10 of 16 in our first test, but within a quarter for only 3 of 11 in a second, where it gave 0.5 to 5 times the measured one."}, "notes": ["The spins are turned slightly, with all the electrons free to relax, and the energy is mapped on E = −Σ J e·e over pairs of unit vectors, so a positive J favours parallel spins.", "The magnons are from linear spin-wave theory without anisotropy.", "The response is on a k-mesh of 36 points, with 252 empty bands and a smearing of 0.05 eV.", "The Curie–Weiss temperature is much rougher than an ordering temperature, and can have the wrong sign where couplings compete.", "A coupling's neighbours are the number of such pairs that an atom of its first site has, on average.", "With the same couplings, quantum spins S would have mean-field and Curie–Weiss temperatures (S + 1)/S times as large as these classical ones.", "For Cr, Mn, Fe and Ni, r²SCAN's couplings are about 1.1 to 1.7 times too strong (judging by Alaei et al., arXiv:2504.15764). Classical spins order too low, which partly hides that in the temperature.", "The remaining notes are on the crystal's structure and ground state.", "Without a U, the gap in r²SCAN+rVV10 of a compound with moments on an open d shell can be several times too narrow.", "r²SCAN+rVV10 can choose the wrong magnetic order, or give one to a crystal that really has none."], "caution": "Some of these results are doubtful; see the notes after them.", "structure": {"cell": {"a": 4.226, "b": 15.056, "c": 11.248}, "sites": [["Cs", "4c", 0, 0.2614, 0.25], ["La", "4a", 0, 0, 0], ["Mn", "4c", 0, 0.5389, 0.25], ["S", "4c", 0, 0.9523, 0.25], ["S", "8f", 0, 0.3807, 0.5698]], "relaxed_in": "r²SCAN+rVV10", "starting_structure": "a calculated one from the Open Quantum Materials Database"}, "values": {"neel_temperature_K": 35, "mean_field_temperature_K": 175, "curie_weiss_temperature_K": -236, "model_keeps_the_order": true, "magnon_bandwidth_meV": 22, "fastest_magnon_speed_km_per_s": 14, "slowest_magnon_speed_km_per_s": 0.8, "mean_spins_with_what_they_induce_μB": {"Mn": 4.92}, "chief_couplings": [{"pair": "Mn–Mn", "distance_Å": 4.23, "neighbours": 2, "spins": "opposed", "J_meV": -21.7}, {"pair": "Mn–Mn", "distance_Å": 5.74, "neighbours": 2, "spins": "parallel", "J_meV": -3.8}, {"pair": "Mn–Mn", "distance_Å": 7.13, "neighbours": 4, "spins": "opposed", "J_meV": -2.4}, {"pair": "Mn–Mn", "distance_Å": 8.75, "neighbours": 4, "spins": "half opposed", "J_meV": -0.13}]}, "ground_state": {"method": "r²SCAN+rVV10", "program": "dft", "energy_above_hull_meV_per_atom": 33, "magnetic_order": "antiferromagnetic"}, "notes_on_the_results": {"notes": ["In this calculation it is an insulator.", "All of one atom's couplings add up to: Mn +45.2 meV. In such a sum each counts as positive where it favours this order. The model fades them out between 7 and 14 Å, and each sum is of the faded ones, though the chief couplings are given whole. In the model, parallel spins lie 53 meV per spin above this order, with the structure held.", "In the model this order is stable against every small turn, so no spiral, canting or other order lies lower.", "In one direction its order has next to no stiffness, since its layers or chains are hardly coupled or since couplings cancel, and a lone layer or chain of such spins never quite orders. So the Monte Carlo's figure is only an estimate: the temperature at which the order spreads across the finite sample that was simulated, or across one of its layers. Whether and where the real crystal orders would depend on its anisotropy and on quantum fluctuations, which are left out."]}, "run_times": {"this_property": ["r²SCAN single point (24 atoms, 24 k-points, spin-polarised, light settings): 12 s on 16 vCPUs (Intel Xeon).", "r²SCAN single point with exchange couplings (24 atoms, 36 k-points, spin-polarised): 4.9 min on 32 vCPUs (Intel Xeon).", "UppASD, classical Heisenberg Monte Carlo temperature scan with the model's ground state and spin waves (4 spins and 132 couplings per cell, supercells of some thousands of spins): 27 s on 16 vCPUs (AMD EPYC).", "Together these used 2.8 vCPU-hours."]}}